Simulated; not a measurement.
{"formula": "ZrMnFeP2", "space_group": "I-4m2", "property": "relaxed structure and formation energy", "method": {"name": "r²SCAN", "program": "dft", "known_error": "On compounds other than oxides and halides in our tests, it missed measured formation enthalpies by 0.06 eV per atom and volumes by 1.6% on average. Its competing phases and elements may have used any of our builds. Put on one zero, their energies agreed within 0.13 meV per atom in nine of ten, but about one magnetic run in fifty ended in another state."}, "notes": ["A learned potential took the relaxation's first steps, and DFT finished it. No distortion of lower symmetry was looked for, except any that an order of spins or orbitals brings, so the crystal may be unstable against one.", "The hull is built from a list of measured and predicted phases of these elements, in the same method. Most of those were relaxed by a learned potential and then loosely by DFT, which in a few left the potential's cell as it was.", "In our tests the cohesive energies of 22 transition metals missed by 0.4 eV per atom on average, and a compound carries its elements' errors in proportion.", "The states at the Fermi level are averaged over about 0.1 eV.", "Our list of phases has no other structure of this formula, so none was compared.", "r²SCAN puts the magnetic metals Cr, Fe and Co too low in energy beside many of their compounds, so one that has been made can seem unstable, most of all where that element is among its competing phases. In our tests, the formation energies of CoSb, Co₂P, Zr₂Co, HfCo₂, FeGe, FeSi and Cr₃Si lay about 0.1 to 0.2 eV per atom above measured ones, but those of Pt's alloys with Cr or Fe (CrPt₃, FePt, FePt₃ and Fe₃Pt) lay about as far below."], "structure": {"cell": {"a": 3.776, "c": 9.022}, "sites": [["Zr", "2a", 0, 0, 0], ["Mn", "2c", 0, 0.5, 0.25], ["Fe", "2d", 0, 0.5, 0.75], ["P", "4e", 0, 0, 0.3701]], "relaxed_in": "r²SCAN", "before_relaxation": {"source": "a calculated one from the Alexandria database", "space_group": "I-4m2", "cell": {"a": 3.793, "c": 9.112}, "sites": [["Zr", "2a", 0, 0, 0], ["Mn", "2c", 0, 0.5, 0.25], ["Fe", "2d", 0, 0.5, 0.75], ["P", "4e", 0, 0, 0.3716]]}}, "values": {"formation_energy_eV_per_atom": -0.772, "energy_above_hull_meV_per_atom": 173, "cohesive_energy_eV_per_atom": 4.84, "band_gap_eV": 0.0, "states_at_fermi_level_per_eV_per_atom": 0.53, "unenhanced_sommerfeld_coefficient_mJ_per_K2_per_mol_of_atoms": 1.25, "density_g_per_cm3": 6.81, "volume_Å3_per_atom": 12.87, "magnetic_order": "none", "dimensions_of_bonding": 3, "is_polar": false, "nearest_neighbours_Å": {"Fe–P": 2.18, "Mn–P": 2.18, "Zr–P": 2.92}, "neighbours": {"Zr": "8 P at 2.92 Å, 4 Mn at 2.94 Å, 4 Fe at 2.94 Å and 4 Zr at 3.78 Å [2 more P at 3.34 Å]", "Mn": "4 P at 2.18 Å, 4 Fe at 2.67 Å and 4 Zr at 2.94 Å [MnP₄ tetrahedron, angles 104 to 120°]", "Fe": "4 P at 2.18 Å, 4 Mn at 2.67 Å and 4 Zr at 2.94 Å [FeP₄ tetrahedron, angles 104 to 120°]", "P": "2 Mn at 2.18 Å, 2 Fe at 2.18 Å, 1 P at 2.34 Å and 4 Zr at 2.92 Å"}, "shortest_distances_of_other_pairs_Å": {"Mn–Mn": 3.78, "Fe–Fe": 3.78}, "lowest_mixture_of_other_formulas": [{"formula": "MnFeP", "space_group": "P-62m", "share_of_atoms": 0.6, "formation_energy_eV_per_atom": -0.536, "structure_is_by_analogy": true}, {"formula": "ZrP", "space_group": "P6_3/mmc", "share_of_atoms": 0.4, "formation_energy_eV_per_atom": -1.557, "structure_is_from": "the Materials Project"}], "energy_above_that_mixture_meV_per_atom": 173}, "notes_on_the_results": {"notes": ["Through its 8 P, Zr shares faces with 4 Zr, edges with 4 Zr, 4 Mn and 4 Fe, and corners with 8 Mn and 8 Fe. Through its 4 P, Mn shares edges with 4 Zr and 4 Fe, and corners with 8 Zr and 4 Mn (Mn–P–Mn 120°). Through its 4 P, Fe shares edges with 4 Zr and 4 Mn, and corners with 8 Zr and 4 Fe (Fe–P–Fe 120°).", "The formation energy is relative to ω-Zr (lower in r²SCAN than its usual form), antiferromagnetic δ-Mn (lower in r²SCAN than its usual form), ferromagnetic bcc Fe and black P (measured enthalpies usually start from red P or else from white P, which lies higher).", "This is the lowest state found from 15 collinear starts. With the two compared states relaxed and with the full k-points, this state lies 104 meV per Mn or Fe atom below parallel spins."]}, "run_times": {"relaxation_and_ground_state": ["The learned potential PET-OMat, first guess at the structure, which DFT may not use (5 atoms): 11 s on 4 vCPUs (AMD EPYC).", "r²SCAN single point, 17 runs: from 9 s (5 atoms, 147 k-points, spin-polarised) to 35 s (10 atoms, 432 k-points, spin-polarised, light settings) on 4 vCPUs (AMD EPYC), summing to 5.5 min.", "r²SCAN single point, 7 runs (spin-polarised, light settings): from 13 s (10 atoms, 432 k-points) to 37 s (20 atoms, 216 k-points) on 16 vCPUs (AMD EPYC), summing to 2.4 min.", "r²SCAN relaxation, 3 runs (5 atoms): from 12 s (576 k-points, 5 steps) to 34 s (512 k-points, spin-polarised, 9 steps) on 4 vCPUs (AMD EPYC), summing to 68 s.", "r²SCAN relaxation, 2 runs (10 atoms, 256 k-points, spin-polarised, 8 steps): 24 to 25 s each on 16 vCPUs (AMD EPYC).", "r²SCAN single point with band energies (5 atoms, 864 k-points, bands at 278 k-points): 18 s on 4 vCPUs (AMD EPYC).", "Together these used 80 vCPU-minutes."]}}